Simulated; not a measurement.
{"formula": "FeTc2F8", "space_group": "P-1", "property": "electric field gradients and quadrupole couplings", "method": {"name": "r²SCAN+U (U = 2.5 eV on Fe)", "program": "dft", "known_error": "In our tests on 74 crystals, none a known magnet or with a U, 83 quadrupole couplings lay typically 10% from the measured ones, but small ones can be far off, and in four salts with nearly degenerate d orbitals Fe's Mössbauer splittings were mostly 1.6 to 3 times too large."}, "notes": ["The gradients are for atoms at rest. Vzz is the tensor's principal value of largest size. A coupling is the size of eQVzz/h, for the isotope's tabulated quadrupole moment Q (Stone, IAEA, INDC(NDS)-0833, 2021). A site's number counts its element's sites in the structure's order.", "The gradients are those of the magnetic state, whose order, uneven filling of the orbitals or slight distortion can give a site a gradient or an asymmetry that the structure's symmetry forbids. Where it makes a site's atoms differ, the largest is given. An NQR line leaves out the hyperfine field of that order, which would split it.", "The remaining notes are on the crystal's structure and ground state.", "r²SCAN+U can choose the wrong magnetic order, or give one to a crystal that really has none."], "caution": "The crystal's structure or ground state is in some doubt; see the notes after the results.", "structure": {"cell": {"a": 5.286, "b": 5.333, "c": 5.43, "alpha": 80.85, "beta": 87.23, "gamma": 81.77}, "sites": [["Fe", "1a", 0, 0, 0], ["Tc", "2i", 0.1943, 0.4307, 0.4534], ["F", "2i", 0.1416, 0.1551, 0.2716], ["F", "2i", 0.2192, 0.6516, 0.1345], ["F", "2i", 0.2591, 0.1736, 0.7486], ["F", "2i", 0.3573, 0.6656, 0.6098]], "relaxed_in": "r²SCAN+U (U = 2.5 eV on Fe)", "starting_structure": "a calculated one from the Alexandria database"}, "values": {"sites": {"Fe": {"Vzz_1e21_V_per_m2": 19.3, "asymmetry": 0.09}, "Tc": {"Vzz_1e21_V_per_m2": 17.6, "asymmetry": 0.02, "Vzz_axis": "towards a neighbouring Tc", "isotope": "99Tc", "quadrupole_coupling_size_MHz": 54.8, "highest_NQR_line_MHz": 9.13}, "F1": {"Vzz_1e21_V_per_m2": 13.0, "asymmetry": 0.08}, "F2": {"Vzz_1e21_V_per_m2": 11.2, "asymmetry": 0.3}, "F3": {"Vzz_1e21_V_per_m2": 11.5, "asymmetry": 0.35}, "F4": {"Vzz_1e21_V_per_m2": 10.9, "asymmetry": 0.43}}}, "ground_state": {"method": "r²SCAN+U", "program": "dft", "energy_above_hull_meV_per_atom": 14, "magnetic_order": "antiferromagnetic"}, "notes_on_the_results": {"notes": ["By Löwdin's projections, Tc's d orbitals hold 5.12 electrons, and dxy + dx²−y² − (dxz + dyz)/2 − dz² is −0.42, with z along the axis of Vzz. These counts move charge from anions to cations, so they compare only between sites with like neighbours, and to about 0.03 electron. A positive imbalance makes Vzz more positive, but uneven p orbitals, which aren't counted, often outweigh it.", "The remaining notes are on the crystal's structure and ground state.", "The crystal's relaxation began in space group C2/m with 11 atoms in the primitive cell, and didn't keep that symmetry.", "The electrons with a U may settle in several states, and this is the lowest that a search found in this cell.", "The crystal has moments on Tc, which has no U, and in our tests on such compounds the gap in r²SCAN+U was typically a third of HSE06's."]}, "run_times": {"this_property": ["r²SCAN+U single point with electric field gradients (22 atoms, 147 k-points, spin-polarised): 63 s on 16 vCPUs (Intel Xeon).", "r²SCAN+U single point (22 atoms, 147 k-points, spin-polarised): 86 s on 16 vCPUs (Intel Xeon).", "Together these used 40 vCPU-minutes."]}}